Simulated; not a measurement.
{"fragment": "Al(N(CH3)2)(CH3)", "formula": "AlC3H9N", "covered_by": "C*, 12 in the cell, or 8.6 a nm²", "face": "Al₃Ti(110)", "about": "Part of a network of reactions for the thermal atomic layer deposition of Al3Ti on itself. The slab was cut from the crystal at rev-vdW-DF2's lattice (a = 3.833, c = 8.610 Å), and is 8.1 Å thick, with its lowest 57% of atoms held and Al outermost. In rev-vdW-DF2 it had the lowest surface energy of 23 endings of 9 low-index faces that aren't polar, each in its smallest cell, at chemical potentials midway between those of the film's equilibria with its two neighbouring solids. In rev-vdW-DF2's tests of this slab with Cl, CO and an adatom, a finer k-mesh than the energies' moved an energy of adsorption by up to 0.03 eV (1.9%), a wider cell (where the site was the same) by 0.007 eV (0.5%), and more held layers by 0.07 eV (4.5%), where the percentages are of those energies' mean size.", "method": "Plane-wave PAW DFT in our DFT code. rev-vdW-DF2 made the structures and vibrations, from starts that learned potentials proposed, and r²SCAN+rVV10, optB88-vdW and RPBE are single points on those structures. optB88-vdW is close kin to rev-vdW-DF2, so their agreement shows little. RPBE has no dispersion, so it binds large fragments too weakly, to the slab and to each other. A star marks what is adsorbed. Energies are electronic, with no zero-point energy unless they say so. PET-MAD ran with D3 dispersion. The slab is Al66Ti18, with its lowest 48 atoms held, in a cell of 1.40 nm² by 25 Å, with a dipole correction. Its k-mesh is 2×2 shifted for structures and 3×3 shifted for energies, which are extrapolated from a Gaussian smearing of 0.2 eV. Each energy had a search for lower electronic states. rev-vdW-DF2's also tested for a magnet, and the other methods have spin only where it found one. In a bond or a structure the slab's atoms are marked (s) and the layer's (l), and z is from the slab's highest atom under the layer alone. Atoms count as bonded within 1.22 times the sum of their covalent radii plus 0.1 Å, and hollows of different stacking aren't told apart. Wavenumbers are with the slab held still, so by the reduced mass the stretch of a bond to one of its atoms is too low, by up to about half where that atom is much the lighter. The layer is held still too, so the stretch of a heavy atom's bond to one of its light atoms can be several times too low. The layer's copies are spectators, and whatever the equation names is added to them. Every structure has that same count, which stay whole on the slab but are arranged anew, and its energy is taken against the layer alone, as its own search arranged it, which needn't be the lowest way. What is added can squeeze the spectators into the rest of a small cell, which can cost more than on a wide face at this coverage. Only a metal atom that is added, bare or in a complex, may bond to spectators, and not if one of its ligands is their like. Any other bond to one counts as another species, and so as another step. Whether such a layer would form, or last at a process's temperature, isn't tested here.", "the_layer_alone_in_rev-vdW-DF2": {"copies_by_their_bonds": {"C to 4 Al and 1 Ti": 6, "C to 4 Al and 2 Ti": 3, "C to 3 Al and 1 Ti": 2, "C to 3 Al and 2 Ti": 1}, "copies_under_a_slab_atom": 6, "it_rebuilds_the_face": "It moves atoms of the slab by up to about 1.6 Å."}, "known_errors": ["Against 9 binding energies of H, O and small molecules on Ru, Rh and Ir, derived from measurements, the mean absolute error was 0.33 eV (29% of the mean size) in rev-vdW-DF2, 0.49 (43%) in r²SCAN+rVV10, 0.33 (29%) in optB88-vdW and 0.29 (25%) in RPBE. In rev-vdW-DF2, all of them were too strong. RPBE's error is mostly that of NH₃ and two alkanes, which it binds too weakly or not at all. In rev-vdW-DF2, 7 differences between them of over 0.2 eV (0.61 on average) were 25% off, and 100% had the right sign. So rev-vdW-DF2 missed our pass mark (0.2 eV and 25%, with differences under 50% off and 85% right in sign). Trends between faces are barely tested. No measured case had a halogen, a precursor or a large ligand, or was on Mo or a compound.", "In all 26 whole reactions that were checked against tabulated enthalpies (of metal halides, carbonyls and RuO₄), all four methods put the way from the gaseous precursor to the film too far uphill, by a mean 1.6 to 1.9 eV a molecule (47% to 57% of the mean size). Their spread doesn't show this error, and how it's shared among the steps is unknown.", "That check is of clean faces. Among spectators only two values were checked, water's binding among O on Ru and CO's barrier to burning among O on Rh (with 0.44 of a layer, against the measured 0.5), and the mean absolute error was 0.18 eV (20% of the mean size) in rev-vdW-DF2, 0.33 (37%) in r²SCAN+rVV10, 0.18 (21%) in optB88-vdW and 0.27 (30%) in RPBE. These are too few for a pass.", "A lower arrangement may exist. A fragment that is no step's reactant has seldom had such a start.", "Of 161 random states and tops on covered faces, a search twice as long from another seed found one lower by over 0.1 eV for 29 (18%), by 1.12 eV at most, and only a higher one for 25. It found one for 1 of the 2 that had none.", "In 14 random cases with no spin in the narrower cells, VASP's r²SCAN+rVV10 gave the saddles' heights over their two ends within 0.008 eV of this program's on average (1.0% of their mean size), and 0.04 eV at worst."], "search": "The learned potential PET-MAD relaxed 124 starts, and then 96 changes to the lowest. Some were set aside, as two spectators came within bonding distance (40 starts); one of the slab's atoms left its site (13 starts); it broke up (7 starts); it bonded to a spectator (1 start). Another learned potential relaxed the lowest again. DFT relaxed 5 of the proposed structures.", "reaction": "Al(solid) + 3 CH4(g) + NH3(g) → Al(N(CH3)2)(CH3)* + 3 H2(g)", "its_energy_eV": {"covered": {"rev-vdW-DF2": -0.24, "r²SCAN+rVV10": -0.25, "optB88-vdW": -0.39, "RPBE": 1.27, "range": "1.66 eV, 309% of their mean size (0.15 eV without RPBE)", "signs": "differ, but only by RPBE's"}, "clean": {"rev-vdW-DF2": 0.52, "r²SCAN+rVV10": 0.7, "optB88-vdW": 0.34, "RPBE": 1.86}}, "rise_from_the_clean_face_eV": {"rev-vdW-DF2": -0.76, "r²SCAN+rVV10": -0.95, "optB88-vdW": -0.73, "RPBE": -0.59, "range": "0.36 eV, 48% of their mean size (0.22 eV without RPBE)", "signs": "agree"}, "in_rev-vdW-DF2": {"bonded": "Al to 2 Al and 1 Ti; N to 1 Al; Al to a spectator's C (×2)", "bonded_on_the_clean_face": "Al to 4 Al and 1 Ti; N to 1 Al", "bonds_to_the_slab_Å": {"Al1–Al(s)": [2.66, 2.72], "Al1–Ti(s)": [3.21], "N10–Al(s)": [1.94]}, "own_bonds_Å": {"Al1–C2": 1.99, "Al1–N10": 1.99, "C6–N10": 1.48, "N10–C11": 1.47}, "bader_charge_e": 0.64, "bader_charges_e": {"Al1": 2.29, "C2": -0.71, "C6": 0.29, "N10": -1.5, "C11": 0.31}, "work_function_eV": {"the_layer_alone": 4.04, "with_it": 3.7}, "to_the_nearest_spectators_Å": ["Al1–C(l) 1.98", "Al1–C(l) 2.17", "H12–C(l) 3.04"], "structure_Å": "Al1 0.00 0.00 0.00; C2 -1.36 -0.16 1.45; H3 -2.19 0.55 1.30; H4 -1.79 -1.16 1.64; H5 -0.84 0.14 2.38; C6 1.34 -1.90 1.72; H7 0.90 -1.53 2.66; H8 2.25 -2.47 1.96; H9 0.61 -2.59 1.26; N10 1.64 -0.78 0.80; C11 2.54 0.17 1.47; H12 2.84 0.97 0.77; H13 3.46 -0.33 1.82; H14 2.04 0.63 2.34; Ti(s) 1.66 0.84 -2.61; Al(s) -0.95 0.52 -2.43; Al(s) 2.06 -1.48 -0.97; C(l) 0.22 1.71 -0.98; C(l) 0.26 -1.15 -1.82; C(l) 3.16 1.98 -2.08"}, "doubts": ["Some of these results are doubtful; see the notes after them."], "notes_on_the_results": {"doubts": ["Al(N(CH3)2)(CH3)*, with the layer, moves an atom of the slab by about 1.9 Å, so it doesn't simply lie on the face as that was cut."]}, "run_times": ["a search for a fragment's layers with the learned potential PET-MAD (108 atoms): 3,898 s on 16 vCPUs (AMD EPYC).", "anneals by molecular dynamics, and relaxations with a learned potential, and not DFT (96 atoms): 71 s on one shared H100.", "relaxations with a learned potential, and not DFT, 2 runs (96 to 110 atoms): 2 s each on one shared H100.", "rev-vdW-DF2 relaxation of a slab in our DFT code, 10 runs (96 to 110 atoms): 70 to 230 s each on 16 vCPUs (AMD EPYC, Intel Xeon).", "rev-vdW-DF2 single point on a slab in our DFT code, with a search for lower electronic states, 6 runs (96 to 110 atoms): 21 to 473 s each on 16 vCPUs (AMD EPYC, Intel Xeon).", "a search for a fragment's poses with the learned potential PET-MAD (98 atoms): 1,024 s on 16 vCPUs (Intel Xeon).", "a search for a fragment's poses among spectators with the learned potential PET-MAD (110 atoms): 1,339 s on 16 vCPUs (AMD EPYC).", "r²SCAN+rVV10 single point on a slab in our DFT code, with a search for lower electronic states, 3 runs (96 to 110 atoms): 166 to 337 s each on 16 vCPUs (AMD EPYC, Intel Xeon).", "optB88-vdW single point on a slab in our DFT code, with a search for lower electronic states, 3 runs (96 to 110 atoms): 46 to 97 s each on 16 vCPUs (AMD EPYC, Intel Xeon).", "RPBE single point on a slab in our DFT code, with a search for lower electronic states, 3 runs (96 to 110 atoms): 30 to 84 s each on 16 vCPUs (AMD EPYC, Intel Xeon).", "rev-vdW-DF2 force constants of an adsorbate by finite differences in our DFT code, 3 runs (110 atoms): 414 to 885 s each on 16 vCPUs (AMD EPYC, Intel Xeon)."]}